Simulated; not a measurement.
{"formula": "LiMgGaF6", "space_group": "P4_2nm", "property": "refractive index and optical absorption", "method": {"name": "r²SCAN by independent particles, moved to HSE06's gap, without excitons, local fields, phonons or spin–orbit coupling", "program": "dft", "known_error": "In our tests on 54 crystals with direct gaps over 1.2 eV, it missed the refractive index measured below the gap by 3% on average, while Abbe numbers were about a quarter too high, and absorption near the edge was often only half the measured."}, "notes": ["The onsets rest on HSE06's gap, which is too narrow in such halides, and leave out excitons, which lower a real edge and so take back part of that error. In our tests on five, that gap lay from 1.5 eV under the measured edge of absorption to 0.3 above it.", "The remaining notes are on the crystal's structure and ground state.", "The gap of a halide in r²SCAN is typically 25 to 35% too narrow, by our tests."], "structure": {"cell": {"a": 4.594, "c": 8.95}, "sites": [["Li", "2a", 0, 0, 0], ["Mg", "2a", 0, 0, 0.3302], ["Ga", "2a", 0, 0, 0.6666], ["F", "4c", 0.1915, 0.1915, 0.5059], ["F", "4c", 0.1959, 0.1959, 0.8231], ["F", "4c", 0.208, 0.208, 0.1688]], "relaxed_in": "r²SCAN", "starting_structure": "a calculated one from the Alexandria database"}, "values": {"refractive_index_at_long_wavelengths": 1.41, "electronic_permittivity": 2.0, "refractive_index_at_589_nm": 1.42, "refractive_index_at_589_nm_by_polarisation": {"across c": 1.41, "along c": 1.43}, "birefringence_at_long_wavelengths": 0.018, "birefringence_at_589_nm": 0.019, "abbe_number": 120, "onset_of_direct_absorption_at_1_per_μm_eV": 9.12, "onset_above_band_gap_eV": 0.36, "onset_of_direct_absorption_at_10_per_μm_eV": 9.58, "direct_absorption_at_589_nm_per_μm": 0, "efficiency_of_an_ideal_solar_cell_0.5_μm_thick_by_direct_absorption_percent": 0.0}, "ground_state": {"method": "r²SCAN", "program": "dft", "energy_above_hull_meV_per_atom": 0, "magnetic_order": "none"}, "notes_on_the_results": {"notes": ["Every transition is moved up by 1.51 eV, which makes the least direct gap 8.76 eV, as in HSE06. That is also its band gap.", "The transition across r²SCAN's least direct gap, at Γ, is forbidden or nearly so: its Kane energy 2|p|²/m is under 0.01 eV. The first transition at that point whose mean Kane energy is 1 eV or more lies 0.35 eV higher.", "Direct absorption that is under 1 per μm, but can still matter in a thick piece, begins at the least direct gap of 8.76 eV.", "Some polarisation reaches 1 per μm at 9.11 eV, and at 9.52 eV all of them do, a spread of 0.42 eV. By axis, it is first reached at 9.11 eV across c and 9.52 eV along c.", "Up to 16 eV, the mean ε₂, smoothed by 0.1 eV, has peaks of 1.1 at 11.2 eV and 1.8 at 14.0 eV."]}, "run_times": {"this_property": ["HSE06 single point (18 atoms, 32 k-points): 13 s on 16 vCPUs (Intel Xeon).", "r²SCAN single point with independent-particle optics (18 atoms, 100 k-points, 50-point k-mesh for the optics, 119 bands, k·p interpolation between the k-points): 63 s on 4 vCPUs (Intel Xeon).", "r²SCAN single point with independent-particle optics (18 atoms, 100 k-points, 1 k-point for the optics, 36 empty bands): 25 s on 4 vCPUs (Intel Xeon).", "Together these used 9.3 vCPU-minutes."]}}